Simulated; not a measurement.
{"formula": "Pd3Pb2S2", "space_group": "R-3m", "property": "Seebeck coefficient against doping and temperature", "of": {"carriers": "holes"}, "method": {"name": "Boltzmann equation at a constant relaxation time, on r²SCAN's bands with spin–orbit coupling", "program": "The DFT code and BoltzTraP2 26.3.1", "known_error": "In our tests on six undoped semimetals at 300 K, it had the wrong sign in four, and missed the measured coefficients by 9 to 177 μV/K. In later tests with the DFT code on ScAs and WSi₂, whose bands overlap by over 1 eV, it had the right signs, and missed their small coefficients by up to 7 μV/K. Our only test on a doped crystal whose bands overlap by over 0.1 eV in r²SCAN was Cu₃SbSe₄, which is really a semiconductor, and there it missed measured coefficients by up to 340 μV/K."}, "notes": ["BoltzTraP2 interpolated the bands from 790 k-points that symmetry leaves distinct, and misses further points near the edges by about 3 meV.", "Each mass is that of one parabolic band with as many holes and the same conductivity or Seebeck coefficient. Those are of the holes alone, and count the undoped crystal's own among them.", "The values without an axis are for grains of all orientations side by side.", "While one sign of carrier conducts, the coefficient depends on how the relaxation time changes with energy, and not on its length. The second set of values has scattering in proportion to the density of states, which in doped crystals missed measurements by more, nearly always falling short, and sometimes had the wrong sign. Among undoped semimetals it had the measured sign in CoSi, NbP, NbAs, TaAs and ScAs, but on r²SCAN's bands not in Fe₂VAl.", "Doping only moves the Fermi level in the static crystal's bands, which is crude at 10²¹ per cm³. Phonon drag and polarons are left out, and whether the crystal can be so doped or so heated isn't calculated."], "caution": "Some of these results are doubtful; see the notes after them.", "values": {"net_doping_per_cm3": [1e+18, 1e+19, 1e+20, 1e+21], "seebeck_coefficient_microvolt_per_K": {"300 K": [-19, -19, -14, 18], "600 K": [-32, -32, -28, 10], "900 K": [-38, -38, -35, -4]}, "seebeck_coefficient_with_scattering_by_density_of_states_microvolt_per_K": {"300 K": [-40, -40, -37, -5], "600 K": [-85, -84, -82, -44], "900 K": [-102, -102, -101, -82]}, "seebeck_coefficient_by_axis_microvolt_per_K": {"a": {"300 K": [-5, -4, 3, 37], "600 K": [-20, -19, -14, 30], "900 K": [-29, -28, -24, 12]}, "c": {"300 K": [-38, -38, -37, -23], "600 K": [-52, -52, -52, -33], "900 K": [-54, -54, -53, -36]}}, "conductivity_over_relaxation_time_1e18_per_ohm_m_s": {"300 K": [61, 61, 60, 63], "600 K": [77, 77, 76, 73], "900 K": [93, 93, 92, 87]}, "conductivity_over_relaxation_time_by_axis_1e18_per_ohm_m_s": {"a": {"300 K": [52, 52, 52, 66], "600 K": [71, 71, 70, 74], "900 K": [89, 89, 89, 88]}, "c": {"300 K": [79, 79, 76, 59], "600 K": [89, 89, 87, 71], "900 K": [100, 100, 99, 86]}}, "undoped_seebeck_coefficient_microvolt_per_K": {"300 K": -19, "600 K": -32, "900 K": -38}, "undoped_seebeck_coefficient_with_scattering_by_density_of_states_microvolt_per_K": {"300 K": -40, "600 K": -85, "900 K": -102}, "undoped_seebeck_coefficient_by_axis_microvolt_per_K": {"a": {"300 K": -5, "600 K": -20, "900 K": -29}, "c": {"300 K": -38, "600 K": -52, "900 K": -54}}, "undoped_conductivity_over_relaxation_time_1e18_per_ohm_m_s": {"300 K": 61, "600 K": 77, "900 K": 93}, "undoped_conductivity_over_relaxation_time_by_axis_1e18_per_ohm_m_s": {"a": {"300 K": 52, "600 K": 71, "900 K": 89}, "c": {"300 K": 79, "600 K": 89, "900 K": 100}}, "undoped_carriers_of_each_sign_per_cm3": {"300 K": 3.5e+20, "600 K": 5.6e+20, "900 K": 7.9e+20}, "fermi_level_below_the_valence_band_top_eV": {"300 K": [0.06, 0.06, 0.06, 0.12], "600 K": [0.05, 0.05, 0.06, 0.12], "900 K": [0.04, 0.04, 0.04, 0.1]}, "conductivity_mass_in_electron_masses": {"300 K": [0.55, 0.55, 0.55, 0.65], "600 K": [0.68, 0.68, 0.69, 0.76], "900 K": [0.81, 0.81, 0.81, 0.87]}, "seebeck_mass_in_electron_masses": {"300 K": [2.8, 2.8, 2.8, 2.6], "600 K": [2.6, 2.6, 2.6, 2.5], "900 K": [2.5, 2.5, 2.5, 2.4]}, "highest_power_factor_over_relaxation_time_1e10_W_per_m_K2_s": {"300 K": 2.0, "600 K": 0.67}, "doping_at_that_power_factor_per_cm3": {"300 K": 1e+21, "600 K": 1e+21}, "seebeck_coefficient_at_that_power_factor_microvolt_per_K": {"300 K": 18, "600 K": 10}, "overlap_of_these_bands_eV": 0.18}, "structure": {"cell": {"a": 6.034, "c": 13.865}, "sites": [["Pd", "9d", 0.5, 0, 0.5], ["Pb", "3a", 0, 0, 0], ["Pb", "3b", 0, 0, 0.5], ["S", "6c", 0, 0, 0.2802]], "relaxed_in": "r²SCAN", "starting_structure": "a calculated one from the Open Quantum Materials Database"}, "ground_state": {"method": "r²SCAN", "program": "dft", "energy_above_hull_meV_per_atom": 9, "magnetic_order": "none"}, "notes_on_the_results": {"notes": ["The undoped crystal's own electrons and holes change the coefficient by 10 μV/K or more up to 10²¹ per cm³ at 300 K, up to 10²¹ at 600 K and up to 10²¹ at 900 K, and the second set's often at heavier doping and lower temperature too. Those values, of which some even have their sign reversed, hang on the overlap, and on giving electrons and holes the same relaxation time. r²SCAN can close a real gap.", "The bands have an overlap of 0.18 eV, against an overlap of 0.23 eV without spin–orbit coupling. A narrow gap or an overlap can change much with the method, and these results with it.", "Within 0.3 eV of their top, the valence bands have maxima at a point near k = (0, 0.19, 0.56) (6 valleys) and at a point near k = (0.04, 0, 1.46) (one valley, 0.23 eV lower). Here k is in the reciprocal axes of the conventional cell. Valleys with a barrier of under 15 meV between them count as one.", "If the real crystal has a gap, even HSE06 may leave it too narrow or closed, since the structure was relaxed without one, which can move the bonds that set it.", "The undoped values hang on the overlap, and the coefficient above all on the assumption that electrons and holes have the same relaxation time.", "The highest power factor is sought among the dopings of 10¹⁷ to 10²¹ per cm³ that give the coefficient the carriers' own sign, and leave the Fermi level within 0.5 eV of the overlap. At 300 and 600 K it is still rising at one of those limits. At 900 K there is no such doping. At 300 and 600 K its coefficient is under 100 μV/K in size, so the carriers' own conduction of heat would leave a poor thermoelectric.", "The remaining notes are on the crystal's structure and ground state.", "The crystal lies 9 meV per atom above another structure of this formula, one built by analogy with a form of Pd₃Pb₂Te₂, in space group Pmmn."]}, "run_times": {"this_property": ["r²SCAN+SOC single point with band energies, 4 runs (7 atoms, 7×7×7 k-mesh): from 19 s (bands at 44 k-points) to 35 s (bands at 267 k-points) on 16 vCPUs (AMD EPYC), summing to 1.8 min.", "BoltzTraP2, band interpolation and Boltzmann transport (7 atoms, 7 bands, 790 irreducible k-points): 28 s on 4 vCPUs (Intel Xeon).", "BoltzTraP2, band interpolation and search for valleys (7 atoms, 7 bands, 790 irreducible k-points): 28 s on 4 vCPUs (Intel Xeon).", "Together these used 32 vCPU-minutes."]}}